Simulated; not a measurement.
{"formula": "GdB3O6", "space_group": "C2/c", "property": "surface energy and band edges", "of": {"face": "(1 1 -1)", "termination": "B (out of BO), with half a plane of O at 0.40 Å, B at 0.50 Å, O (out of BO) at 0.75 Å and O at 1.38 Å beneath it as cut"}, "method": {"name": "r²SCAN on a slab, with HSE06 for the band edges that are marked so", "program": "dft", "known_error": "Magnets with a gap are untested, and on ten faces of other crystals ionisation energies were on average 0.8 eV too low in r²SCAN and 0.4 eV off in HSE06, and up to 1.7 and 1.1 too low."}, "notes": ["The cut parts groups that share a corner in the crystal, and leaves the bridging O on only one of them. Such a face may bond again in a way that wasn't found, and lie much lower.", "The slab was started in the crystal's magnetic order, and no other was tried at the face.", "The band edges are the crystal's own, and leave out the face's states in the gap.", "The moments are sizes, for each element's outermost atoms, however deep those lie. Each is within a sphere whose radius is about 0.4 of its atom's shortest bond, so a change in that bond at the face changes the value by that alone.", "The cut isn't flat, but goes round some atoms.", "The cut breaks 15.1 B–O (1.33 to 1.48 Å) and 5.0 Gd–O (2.78 Å) bonds per nm², for the two new faces together.", "The slab's atoms weren't shaken in DFT, so any distortion that orders the orbitals at the face may have been missed. In our tests with a U on six faces whose ions have a choice of orbitals, shaking lowered two surface energies, by 12 and 23%.", "The slab is bare and stoichiometric. A learned potential (PET-OMat, with Tb for Gd) chose its cut and starting positions, from which r²SCAN relaxed it, with its middle held. A reconstruction may have been missed.", "The remaining notes are on the crystal's structure and ground state.", "The gap in r²SCAN is typically 20 to 30% too narrow, by our tests.", "r²SCAN can choose the wrong magnetic order, or give one to a crystal that really has none."], "caution": "Some of these results are doubtful; see the notes after them.", "structure": {"cell": {"a": 9.686, "b": 8.031, "c": 6.251, "beta": 126.31}, "sites": [["Gd", "4e", 0, 0.2021, 0.25], ["B", "4e", 0, 0.7794, 0.25], ["B", "8f", 0.2255, 0.4354, 0.0879], ["O", "8f", 0.1014, 0.3136, -0.0048], ["O", "8f", 0.1048, 0.1106, 0.7079], ["O", "8f", 0.2009, 0.408, 0.5046]], "relaxed_in": "r²SCAN", "starting_structure": "a measured one from the Crystallography Open Database", "slab": {"atoms": 100, "thickness_A": 24.6, "surface_cell": {"a": 6.29, "b": 6.54, "gamma": 104.9}}}, "values": {"surface_energy_J_per_m2": 1.05, "ionisation_energy_eV": 7.24, "electron_affinity_eV": 2.76, "ionisation_energy_hse06_eV": 8.12, "electron_affinity_hse06_eV": 0.8, "gap_at_face_eV": 3.97, "empty_surface_states_below_conduction_bottom_eV": 0.51, "tensile_surface_stress_averaged_over_directions_N_per_m": 0.6, "outer_atoms_move_out_from_slab_middle_A": {"B": -0.57}, "moment_within_spheres_of_topmost_atoms_μB": {"Gd": 6.82}, "their_moment_within_spheres_in_the_crystal_μB": {"Gd": 6.88}}, "ground_state": {"method": "r²SCAN", "program": "dft", "energy_above_hull_meV_per_atom": 2, "magnetic_order": "ferromagnetic", "kind_of_order_is_decided_in_this_method": false}, "notes_on_the_results": {"notes": ["Relaxing forms new B–O bonds of 1.34 Å in place of severed ones.", "It moves O atoms by up to 2.6 Å, so the values are of a face that has rearranged, and may no longer end as it was cut.", "The remaining notes are on the crystal's structure and ground state.", "The magnetic order is undecided, since the lowest states are too close to rank with confidence.", "The gap depends on the order: in r²SCAN and on the same k-points, another state, with opposed spins and no net moment, has a gap that is 0.08 eV wider."]}, "run_times": {"this_property": ["The learned potential PET-OMat, first guess at the structure, which DFT may not use (20 atoms): 17 s on 4 vCPUs (AMD EPYC).", "The learned potential PET-OMat, screening and relaxations of candidate slabs, 3 runs (at most 96 atoms): from 3.3 min (1 face) to 9.3 min (12 faces) on 16 vCPUs (Intel Xeon), summing to 17 min.", "r²SCAN relaxation in a fixed cell, 6 runs (spin-polarised, cell with vacuum): from 58 s (60 atoms, 9 k-points, 9 steps) to 2.6 min (100 atoms, 9 k-points, 8 steps) on 16 vCPUs (Intel Xeon), summing to 9.3 min.", "r²SCAN single point, 12 runs (spin-polarised): from 10 s (20 atoms, 80 k-points) to 2.1 min (100 atoms, 16 k-points, cell with vacuum) on 16 vCPUs (Intel Xeon), summing to 9.5 min.", "r²SCAN single point with band energies, 3 runs (spin-polarised, cell with vacuum): from 2.8 min (120 atoms, 9 k-points, bands at 16 k-points) to 4.3 min (100 atoms, 16 k-points, bands at 20 k-points) on 16 vCPUs (Intel Xeon), summing to 10 min.", "r²SCAN single point with band energies, 2 runs (20 atoms, bands at 1 k-point, spin-polarised): 14 s (3×3×3 k-mesh) and 21 s (45 k-points) on 4 vCPUs (Intel Xeon).", "HSE06 single point with band energies (20 atoms, 3×3×3 k-mesh, bands at 3 k-points, spin-polarised): 29 s on 16 vCPUs (Intel Xeon).", "HSE06 single point, 3 runs (4 k-points, spin-polarised, cell with vacuum): from 2.3 min (60 atoms) to 4.5 min (80 atoms) on 16 vCPUs (Intel Xeon), summing to 9.3 min.", "Together these used 15 vCPU-hours.", "These runs were for 3 cuts of its faces together."]}}